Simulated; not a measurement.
{"formula": "Tl2CeGeS4", "space_group": "P2/m", "property": "Bader charges", "method": {"name": "r²SCAN+rVV10, with Bader's analysis of the density", "program": "our DFT code", "known_error": "In our tests on over 100 crystals, our DFT code's and VASP's mean charges of an element differed by 0.01 e in the median, and by about 0.3 e at most, in perchlorates, where our DFT code's match a calculation with all the electrons."}, "notes": ["Sites are numbered by element in the order of the structure's list, and are given only where an element's atoms differ by 0.05 e or more.", "A Bader charge is not an oxidation state: in a salt it's usually smaller, and in an alloy it also counts how the atoms share the space.", "Our own script averages the atoms' charges, and gives any maximum of the density on a bond between two like atoms of a non-metal or metalloid to those atoms.", "The values leave out spin–orbit coupling.", "The remaining notes are on the crystal's structure and ground state.", "r²SCAN leaves the 4f electron of trivalent Ce at the Fermi level, which can make an insulator a metal. A partly filled 4f shell has several states in r²SCAN, and a calculation can end in one that is up to 0.1 eV per atom above the lowest.", "The ground state's two gaps alone don't show whether spin–orbit coupling has inverted the bands.", "With spin–orbit coupling a gap in r²SCAN+rVV10 is usually too narrow, unless the bands are inverted, so it needn't be nearer the real one than the gap without."], "caution": "The crystal's structure or ground state is in some doubt; see the notes after the results.", "values": {"mean_charges_e": {"Tl": 0.59, "Ce": 1.92, "Ge": 0.93, "S": -1.01}, "charges_of_unlike_sites_e": {"S1": -1.04, "S2": -0.97}, "mean_basin_volumes_Å3": {"Tl": 29.4, "Ce": 18.6, "Ge": 17.0, "S": 27.1}}, "structure": {"cell": {"a": 6.922, "b": 4.029, "c": 7.616, "beta": 107.27}, "sites": [["Tl", "1a", 0, 0, 0], ["Tl", "1e", 0.5, 0.5, 0], ["Ce", "1f", 0, 0.5, 0.5], ["Ge", "1g", 0.5, 0, 0.5], ["S", "2m", 0.2362, 0, 0.6991], ["S", "2n", 0.2653, 0.5, 0.3046]], "relaxed_in": "r²SCAN+rVV10", "starting_structure": "a calculated one from the Alexandria database"}, "ground_state": {"method": "r²SCAN+rVV10", "program": "our DFT code", "energy_above_hull_meV_per_atom": 107, "magnetic_order": "none"}, "notes_on_the_results": {"notes": ["The remaining notes are on the crystal's structure and ground state.", "In r²SCAN+rVV10, a gap as narrow as this crystal's is often half the real one, or less.", "Its Ce comes out tetravalent, with no moment, which is doubtful in a compound without N, O, F or Cl: in our tests Ce was trivalent in all 30 such compounds that had a gap and a measured structure, though most of their formulas ask for that. So the real crystal, if it exists, may have moments on Ce, and then a narrower gap or none, whatever the method's usual error."]}, "run_times": {"this_property": ["Our DFT code, r²SCAN+rVV10 single point with Bader charges (8 atoms, 200 k-points): 1.7 min on 4 vCPUs (Intel Xeon)."]}}